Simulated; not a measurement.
{"formula": "C12H15NO4", "space_group": "P-1", "property": "refractive index and optical absorption", "method": {"name": "r²SCAN+rVV10 by independent particles, moved to HSE06's gap, without excitons, local fields, phonons or spin–orbit coupling", "program": "dft", "known_error": "In our tests on three crystals of molecules or rare-gas atoms the refractive index was 6 to 9% too high, partly because their relaxed cells are denser than the measured ones."}, "notes": ["Local fields, which are strong in a molecule or a molecular ion, would lower the index most along its bonds, and can halve the birefringence, though they hardly changed a carbonate's.", "The onsets rest on HSE06's gap, which is too narrow in such crystals, and leave out excitons, which lower a real edge and so take back much of that error, or reverse it. In our two tests, that gap lay 0.3 and 0.4 eV above the measured edge of absorption."], "caution": "The crystal's structure or ground state is in some doubt; see the notes after the results.", "values": {"refractive_index_at_long_wavelengths": 1.79, "electronic_permittivity": 3.21, "refractive_index_at_589_nm": 1.92, "refractive_index_at_589_nm_by_polarisation": {"nearly perpendicular to the bc plane": 1.54, "at 27° from b": 1.93, "at 11° from c": 2.23}, "birefringence_at_long_wavelengths": 0.435, "birefringence_at_589_nm": 0.688, "abbe_number": null, "onset_of_direct_absorption_at_1_per_μm_eV": 2.58, "onset_above_band_gap_eV": 0.23, "onset_of_direct_absorption_at_10_per_μm_eV": 2.63, "direct_absorption_at_589_nm_per_μm": 0, "efficiency_of_an_ideal_solar_cell_0.5_μm_thick_by_direct_absorption_percent": 6.3}, "structure": {"cell": {"a": 6.493, "b": 9.259, "c": 9.523, "alpha": 107.45, "beta": 91.68, "gamma": 96.9}, "sites": [["C", "2i", 0.0162, 0.0238, 0.2883], ["C", "2i", 0.2197, 0.0094, 0.7167], ["C", "2i", 0.2468, 0.451, 0.0343], ["C", "2i", 0.2538, 0.3012, 0.9366], ["C", "2i", 0.2572, 0.5795, 0.9816], ["C", "2i", 0.2567, 0.1619, 0.9865], ["C", "2i", 0.2635, 0.2858, 0.7873], ["C", "2i", 0.2668, 0.5563, 0.8308], ["C", "2i", 0.2675, 0.4126, 0.7328], ["C", "2i", 0.269, 0.389, 0.5713], ["C", "2i", 0.3083, 0.8893, 0.5971], ["C", "2i", 0.3228, 0.0283, 0.8675], ["H", "2i", 0.0613, 0.13, 0.2629], ["H", "2i", 0.081, 0.9324, 0.2084], ["H", "2i", 0.0835, 0.037, 0.3985], ["H", "2i", 0.1025, 0.1307, 0.0206], ["H", "2i", 0.1257, 0.3185, 0.5151], ["H", "2i", 0.2538, 0.7139, 0.1704], ["H", "2i", 0.2433, 0.8822, 0.4879], ["H", "2i", 0.2692, 0.6547, 0.7915], ["H", "2i", 0.2692, 0.7771, 0.6122], ["H", "2i", 0.2809, 0.4968, 0.5463], ["H", "2i", 0.2839, 0.9233, 0.897], ["H", "2i", 0.3608, 0.1889, 0.0857], ["H", "2i", 0.3967, 0.3275, 0.5246], ["H", "2i", 0.4772, 0.9153, 0.6001], ["H", "2i", 0.4912, 0.0457, 0.8606], ["O", "2i", 0.1822, 0.3678, 0.2357], ["O", "2i", 0.243, 0.6109, 0.2734], ["O", "2i", 0.2529, 0.7221, 0.068], ["O", "2i", 0.2741, 0.1512, 0.6811], ["N", "2i", 0.2236, 0.4757, 0.1872]], "relaxed_in": "r²SCAN+rVV10", "starting_structure": "a measured one from the Crystallography Open Database"}, "ground_state": {"method": "r²SCAN+rVV10", "program": "dft", "energy_above_hull_meV_per_atom": 257, "magnetic_order": "none"}, "notes_on_the_results": {"notes": ["Every transition is moved up by 0.74 eV, which makes the least direct gap 2.40 eV, as in HSE06. The band gap in HSE06 is 2.35 eV, and without phonons nothing is absorbed between the two.", "The transition across r²SCAN+rVV10's least direct gap, at Γ, is forbidden or nearly so: its Kane energy 2|p|²/m is under 0.01 eV. The first transition at that point whose mean Kane energy is 1 eV or more lies 1.54 eV higher.", "Some polarisation reaches 1 per μm at 2.57 eV, and each has done so by 4.04 eV. But they don't all reach it at once until 5.20 eV.", "Up to 9 eV, the mean ε₂, smoothed by 0.1 eV, has 8 peaks, of which the lowest in energy and the most prominent are 3.0 at 2.7 eV, 4.1 at 4.1 eV, 3.5 at 5.5 eV and 1.2 at 6.2 eV.", "The mean index rises by 0.3869 from 656 to 486 nm, for an Abbe number of 2.4, which doesn't count, since the crystal absorbs at or near those wavelengths.", "Sunlight (AM1.5G) offers 8.2 mA/cm² above the band gap of 2.35 eV, of which a film 500 nm thick on a mirror, with no reflection at its front, absorbs 3.4. With only the radiative loss of a perfect absorber with that gap, a film's efficiency would be 6.3%.", "The remaining notes are on the crystal's structure and ground state.", "Its volume ends 6% smaller than in the measured structure from which it began. The calculation leaves out thermal and zero-point expansion.", "In our tests on crystals of molecules, so narrow a gap in r²SCAN+rVV10 was typically 25 to 40% narrower than HSE06's, which may itself be too narrow."]}, "run_times": {"this_property": ["HSE06 single point with band energies (64 atoms, 24 k-points, bands at 4 k-points): 32 s on 32 vCPUs (Intel Xeon).", "r²SCAN+rVV10 single point with independent-particle optics (64 atoms, 36 k-points, 18-point k-mesh for the optics, 233 bands, k·p interpolation between the k-points): 63 s on 16 vCPUs (Intel Xeon).", "r²SCAN+rVV10 single point with independent-particle optics (64 atoms, 36 k-points, 1 k-point for the optics, 80 empty bands): 32 s on 16 vCPUs (Intel Xeon).", "Together these used 42 vCPU-minutes."]}}